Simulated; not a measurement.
{"formula": "LiTeI4", "space_group": "Cccm", "property": "relaxed structure and formation energy", "method": {"name": "r²SCAN+rVV10", "program": "dft"}, "notes": ["A learned potential took the relaxation's first steps, and DFT finished it. No distortion of lower symmetry was looked for, except any that an order of spins or orbitals brings, so the crystal may be unstable against one.", "The values with spin–orbit coupling rest on a further run, with no atom moved. All the others leave it out.", "The hull is built from a list of measured and predicted phases of these elements, in the same method. Most of those were relaxed by a learned potential and then loosely by DFT, which in a few left the potential's cell as it was.", "The states at the Fermi level are averaged over about 0.1 eV.", "A label such as I1 counts that element's sites, in the structure's order.", "The formation energy is relative to bcc Li, trigonal Te and solid I₂.", "Our list of phases has no other structure of this formula, so none was compared."], "caution": "Some of these results are doubtful; see the notes after them.", "structure": {"cell": {"a": 8.667, "b": 11.728, "c": 8.595}, "sites": [["Li", "4a", 0, 0, 0.25], ["Te", "4e", 0.25, 0.25, 0], ["I", "8h", 0, 0.2529, 0.25], ["I", "8l", 0.2418, 0, 0]], "relaxed_in": "r²SCAN+rVV10", "before_relaxation": {"source": "a guess, made by putting other elements into another crystal's structure, and relaxing or resizing it with learned potentials", "space_group": "Cccm", "cell": {"a": 8.755, "b": 12.125, "c": 8.632}, "sites": [["Li", "4a", 0, 0, 0.25], ["Te", "4e", 0.25, 0.25, 0], ["I", "8h", 0, 0.2508, 0.25], ["I", "8l", 0.2365, 0.0062, 0]]}}, "values": {"formation_energy_eV_per_atom": -0.521, "energy_above_hull_meV_per_atom": 34, "cohesive_energy_eV_per_atom": 2.18, "band_gap_eV": 0.0, "states_at_fermi_level_per_eV_per_atom": 0.15, "unenhanced_sommerfeld_coefficient_mJ_per_K2_per_mol_of_atoms": 0.35, "density_g_per_cm3": 4.88, "volume_Å3_per_atom": 36.4, "magnetic_order": "none", "formation_energy_with_spin_orbit_eV_per_atom": -0.512, "band_gap_with_spin_orbit_eV": 0.0, "states_at_fermi_level_with_spin_orbit_per_eV_per_atom": 0.15, "dimensions_of_bonding": 3, "is_polar": false, "nearest_neighbours_Å": {"Te–I": 2.93, "Li–I": 2.97}, "neighbours": {"Li": "6 I (2 at 2.97 and 4 at 3.00 Å) [LiI₆ octahedron]", "Te": "6 I (2 at 2.93 and 4 at 3.05 Å) [TeI₆ octahedron]", "I1": "1 Li at 2.97 Å and 2 Te at 3.05 Å", "I2": "1 Te at 2.93 Å and 2 Li at 3.00 Å"}, "lowest_mixture_of_other_formulas": [{"formula": "Li2TeI6", "space_group": "P-31c", "share_of_atoms": 0.75, "formation_energy_eV_per_atom": -0.702, "structure_is_by_analogy": true}, {"formula": "TeI4", "space_group": "Pnma", "share_of_atoms": 0.139, "formation_energy_eV_per_atom": -0.13, "structure_is_from": "the Materials Project"}, {"formula": "TeI", "space_group": "C2/m", "share_of_atoms": 0.111, "formation_energy_eV_per_atom": -0.09, "structure_is_from": "the Materials Project"}], "energy_above_that_mixture_meV_per_atom": 34}, "notes_on_the_results": {"notes": ["Through its 6 I, Li shares edges with 2 Li and 4 Te. Through its 6 I, Te shares edges with 4 Li, and corners with 4 Te (Te–I–Te 179°).", "The relaxed crystal is itself among the listed phases, one built by analogy with a form of LiTeBr₄.", "No moments survive from a start with parallel spins.", "Its electrons could fill whole bands, but these overlap the next by at least 1.82 eV.", "In our runs, under 1% of the halogen-rich crystals that began from a measured structure were metals without moments. So the real crystal may distort, split its valences or take moments, and have a gap, though HSE06 seldom opened one in such a metal's own structure."], "on_the_method": {"known_error": "On compounds with a large volume per atom in our tests, it missed measured formation enthalpies by 0.06 eV per atom and volumes by 1.7% on average. Its competing phases and elements may have used any of our builds. Put on one zero, their energies agreed within 0.13 meV per atom in nine of ten, but about one magnetic run in fifty ended in another state."}}, "run_times": {"relaxation_and_ground_state": ["The learned potential PET-MAD, first guess at the structure, which DFT may not use (12 atoms): 17 s on 4 vCPUs (AMD EPYC).", "r²SCAN+rVV10 single point, 3 runs (12 atoms): from 14 s (48 k-points, light settings) to 30 s (48 k-points, spin-polarised, light settings) on 4 vCPUs (Intel Xeon), summing to 70 s.", "r²SCAN+rVV10 relaxation, 2 runs (12 atoms): 9 s (90 k-points, 6 steps) and 14 s (192 k-points, 4 steps) on 16 vCPUs (AMD EPYC).", "r²SCAN+rVV10 single point with band energies (12 atoms, 128 k-points, bands at 112 k-points): 13 s on 16 vCPUs (AMD EPYC).", "r²SCAN+rVV10 single point with density of states (12 atoms, 48 k-points, 384-point k-mesh for the density of states): 13 s on 16 vCPUs (AMD EPYC).", "r²SCAN+rVV10+SOC single point with density of states (12 atoms, 48 k-points, 384-point k-mesh for the density of states): 36 s on 16 vCPUs (AMD EPYC).", "Together these used 28 vCPU-minutes."]}}